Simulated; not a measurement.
{"formula": "Lu2TlC", "space_group": "P6_3/mmc", "property": "orbital make-up of the electronic states", "method": {"name": "r²SCAN, with Löwdin's projections of the states", "program": "our DFT code", "known_error": "In our tests on 61 crystals, our DFT code and VASP agreed within 0.05 eV on a centre and 1 point on a share nine times in ten, but another choice of orbitals often changes a share by 10 to 60% of itself, and typically moves a centre by 0.1 eV, or by 0.3 for an early metal's d and 0.7 for a metal's p."}, "notes": ["Our DFT code projects the states on free atoms' orbitals, made orthogonal by Löwdin's method, and our own script averages over energy, so counts and shares are approximate.", "A shell's centre is the mean energy of the middle 80% of its filled states, over all its element's atoms, and its marks are the means around their 10% and 90% points. Its count includes its share of the bonds, so a formally empty shell has one too.", "Energies are from the Fermi level, and states are counted down to −12 eV, or −17 for Lu 5d, Tl 6s, Tl 6p and C 2p. A shell may have gaps between its marks, so its centre is a mean and needn't be a level. Weight in a distant band can pull a mark far out, and the centre too.", "Densities of states are of both spins, and are converged to about 5%, except beside narrow peaks and in dips. Those at the Fermi level are averaged over about 0.1 eV, so beside a steep edge they take in its tail.", "The rest of the states lies in shells that aren't named, such as most elements' outer s, or in no orbital, as between the atoms. Most metals' empty p shells aren't projected on, so their neighbours' counts and shares take in part of that weight.", "The d shell of Lu is wide enough to take in part of the neighbours' states, so its weight in the filled states and at the Fermi level can be too high.", "r²SCAN puts Lu's filled 4f levels too high, so their centre is too shallow.", "These states are calculated without spin–orbit coupling, which would split Lu 4f and Tl 6p."], "caution": "Some of these results are doubtful; see the notes after them.", "values": {"filled_shells": {"Lu 5d": {"electrons_per_atom": 1.9, "centre_eV": null, "lower_mark_eV": null, "upper_mark_eV": -0.2}, "Lu 4f": {"electrons_per_atom": 14.0, "centre_eV": -4.03, "lower_mark_eV": -4.1, "upper_mark_eV": -4.0}, "Tl 6s": {"electrons_per_atom": 1.4, "centre_eV": -6.05, "lower_mark_eV": -8.0, "upper_mark_eV": -3.3}, "Tl 6p": {"electrons_per_atom": 2.1, "centre_eV": -1.46, "lower_mark_eV": null, "upper_mark_eV": -0.1}, "C 2p": {"electrons_per_atom": 3.4, "centre_eV": -1.78, "lower_mark_eV": -3.5, "upper_mark_eV": -0.8}}, "states_at_the_fermi_level_per_eV_per_atom": 0.38, "mean_states_per_eV_per_atom_in_ranges_from_the_fermi_level": {"−1.5 to 0 eV": 0.84, "−0.3 to 0 eV": 1.02, "0 to 0.3 eV": 0.15, "0 to 1.5 eV": 0.32}, "shares_at_the_fermi_level_percent": {"Lu 5d": 45, "Tl 6p": 44, "C 2p": 4, "Tl 6s": 2, "the rest": 5}, "states_at_the_fermi_level_per_eV_per_atom_of_its_element": {"Lu 5d": 0.34, "Lu 4f": 0.003, "Tl 6s": 0.028, "Tl 6p": 0.66, "C 2p": 0.066}}, "structure": {"cell": {"a": 3.511, "c": 15.735}, "sites": [["Lu", "4f", "1/3", "2/3", 0.5824], ["Tl", "2c", "1/3", "2/3", 0.25], ["C", "2a", 0, 0, 0]], "relaxed_in": "r²SCAN", "starting_structure": "a calculated one, made by putting other elements into a structure from the Materials Project or the Crystallography Open Database and relaxing it with the learned potential PET-OMat"}, "ground_state": {"method": "r²SCAN", "program": "our DFT code", "energy_above_hull_meV_per_atom": 0, "magnetic_order": "none"}, "notes_on_the_results": {"notes": ["Part of Lu 5d lies far down, among the s bands, which pull its lower mark down to −8.8 eV, and can pull its centre too, which comes out at −2.53 eV, so neither is given as a value.", "Part of Tl 6p lies far down, among the s bands, which pull its lower mark down to −6.3 eV, so that isn't given as a value.", "Averaged over about 0.1 eV, the curve that gives the ranges' means has 0.693 at its own Fermi level, so the figures at the Fermi level depend much on how the states are smeared and sampled.", "Within 1.5 eV of the Fermi level the density of states, per eV and atom and averaged over about 0.1 eV, is highest (1.35) at −1.00 eV. It stays above half of that from −1.53 to −0.88 eV, which reaches beyond those 1.5 eV. Within 1.5 eV of the Fermi level it is lowest (0.15) at +0.25 eV."]}, "run_times": {"this_property": ["Our DFT code, r²SCAN single point with density of states (8 atoms, 432 k-points, 2,420-point k-mesh for the density of states): 17 s on 16 vCPUs (Intel Xeon)."]}}